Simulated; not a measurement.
{"formula": "GdIrGe2", "space_group": "Immm", "property": "relaxed structure and formation energy", "method": {"name": "r²SCAN", "program": "dft", "known_error": "On alloys and other crystals with few anions or none in our tests, it missed measured formation enthalpies by 0.05 eV per atom and volumes by 1.5% on average. Its competing phases and elements may have used any of our builds. Put on one zero, their energies agreed within 0.13 meV per atom in nine of ten, but about one magnetic run in fifty ended in another state."}, "notes": ["A learned potential took the relaxation's first steps, and DFT finished it. No distortion of lower symmetry was looked for, except any that an order of spins or orbitals brings, so the crystal may be unstable against one.", "The values with spin–orbit coupling rest on a further run, with no atom moved and the spins started along c. All the others leave it out.", "The hull is built from a list of measured and predicted phases of these elements, in the same method. Most of those were relaxed by a learned potential and then loosely by DFT, which in a few left the potential's cell as it was.", "In our tests the cohesive energies of 22 transition metals missed by 0.4 eV per atom on average, and a compound carries its elements' errors in proportion.", "The states at the Fermi level are averaged over about 0.1 eV.", "A label such as Gd1 counts that element's sites, in the structure's order.", "The formation energy is relative to ferromagnetic hcp Gd, fcc Ir and diamond Ge.", "Our list of phases has no other structure of this formula, so none was compared.", "r²SCAN can choose the wrong magnetic order in a metal."], "caution": "Some of these results are doubtful; see the notes after them.", "structure": {"cell": {"a": 4.301, "b": 8.872, "c": 16.082}, "sites": [["Gd", "4g", 0, 0.2395, 0], ["Gd", "4i", 0, 0, 0.2062], ["Ir", "8l", 0, 0.2481, 0.3542], ["Ge", "4i", 0, 0, 0.4223], ["Ge", "4j", 0.5, 0, 0.077], ["Ge", "8l", 0, 0.3459, 0.2001]], "relaxed_in": "r²SCAN", "before_relaxation": {"source": "a calculated one from the Open Quantum Materials Database", "space_group": "Immm", "cell": {"a": 4.317, "b": 8.934, "c": 16.139}, "sites": [["Gd", "4g", 0, 0.2355, 0], ["Gd", "4i", 0, 0, 0.2063], ["Ir", "8l", 0, 0.249, 0.3544], ["Ge", "4i", 0, 0, 0.4218], ["Ge", "4j", 0.5, 0, 0.0774], ["Ge", "8l", 0, 0.3465, 0.1997]]}}, "values": {"formation_energy_eV_per_atom": -0.848, "energy_above_hull_meV_per_atom": 0, "cohesive_energy_eV_per_atom": 5.57, "band_gap_eV": 0.0, "states_at_fermi_level_per_eV_per_atom": 0.3, "unenhanced_sommerfeld_coefficient_mJ_per_K2_per_mol_of_atoms": 0.71, "density_g_per_cm3": 10.71, "volume_Å3_per_atom": 19.18, "magnetic_order": "antiferromagnetic", "kind_of_order_is_decided_in_this_method": false, "net_moment_μB_per_formula_unit": 0.0, "formation_energy_with_spin_orbit_eV_per_atom": -0.844, "band_gap_with_spin_orbit_eV": 0.0, "states_at_fermi_level_with_spin_orbit_per_eV_per_atom": 0.32, "dimensions_of_bonding": 3, "is_polar": false, "nearest_neighbours_Å": {"Ir–Ge": 2.46, "Ge–Ge": 2.48, "Gd–Ge": 2.96, "Gd–Ir": 3.18}, "neighbours": {"Gd1": "4 Ir at 3.18 Å and 10 Ge (4 at 3.27, 2 at 3.35 and 4 at 3.40 Å)", "Gd2": "9 Ge (8 at 2.96 to 3.07 and 1 at 3.47 Å) and 6 Ir (2 at 3.24 and 4 at 3.25 Å)", "Ir": "5 Ge at 2.46 to 2.63 Å and 5 Gd (2 at 3.18, 1 at 3.24 and 2 at 3.25 Å)", "Ge1": "2 Ir at 2.46 Å, 1 Ge at 2.50 Å and 5 Gd (4 at 3.40 and 1 at 3.47 Å) [4 more Ge at 3.22 Å]", "Ge2": "1 Ge at 2.48 Å, 2 Ir at 2.49 Å and 6 Gd (2 at 2.99 and 4 at 3.27 Å)", "Ge3": "3 Ir (2 at 2.47 and 1 at 2.63 Å), 1 Ge at 2.73 Å and 4 Gd (2 at 2.96, 1 at 3.07 and 1 at 3.35 Å) [4 more Ge at 3.18 to 3.22 Å]"}, "shortest_distances_of_other_pairs_Å": {"Gd–Gd": 3.94, "Ir–Ir": 3.98}, "lowest_mixture_of_other_formulas": [{"formula": "Gd5Ir4Ge10", "space_group": "P4/mbm", "share_of_atoms": 0.72, "formation_energy_eV_per_atom": -0.81, "structure_is_by_analogy": true}, {"formula": "Gd2Ir3Ge5", "space_group": "Ibam", "share_of_atoms": 0.151, "formation_energy_eV_per_atom": -0.771, "structure_is_by_analogy": true}, {"formula": "Gd4Ir7Ge6", "space_group": "Im-3m", "share_of_atoms": 0.129, "formation_energy_eV_per_atom": -0.889, "structure_is_by_analogy": true}], "energy_above_that_mixture_meV_per_atom": -33}, "notes_on_the_results": {"notes": ["The relaxed crystal is itself among the listed phases, one built by analogy with a form of TbIrGe₂.", "The magnetic order is undecided, since the lowest states are too close to rank with confidence."]}, "run_times": {"relaxation_and_ground_state": ["r²SCAN single point, 15 runs (spin-polarised): from 17 s (16 atoms, 40 k-points) to 6.5 min (16 atoms, 288 k-points) on 4 vCPUs, summing to 36 min.", "r²SCAN single point, 9 runs (spin-polarised): from 12 s (16 atoms, 135 k-points, light settings) to 73 s (32 atoms, 96 k-points, light settings) on 16 vCPUs, summing to 5.4 min.", "r²SCAN single point (32 atoms, 80 k-points, spin-polarised, light settings): 4 s on one H100 GPU.", "r²SCAN relaxation (16 atoms, 135 k-points, spin-polarised, 6 steps): 3.5 min on 4 vCPUs (Intel Xeon Platinum 8259CL).", "r²SCAN relaxation (16 atoms, 288 k-points, spin-polarised, 5 steps): 8 s on one H100 GPU.", "r²SCAN single point with band energies (16 atoms, 288 k-points, bands at 180 k-points, spin-polarised): 2.2 min on 16 vCPUs (Intel Xeon).", "r²SCAN single point with density of states (16 atoms, 80 k-points, 640-point k-mesh for the density of states, spin-polarised): 2.6 min on 4 vCPUs (Intel Xeon 6975P-C).", "r²SCAN+SOC single point with density of states (16 atoms, 80 k-points, 640-point k-mesh for the density of states): 12 s on one H100 GPU.", "Together these used 4.8 vCPU-hours and 24 s of an H100."]}}